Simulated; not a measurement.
{"formula": "SrMnF4", "space_group": "I4_1/a", "property": "magnetic ordering temperature, exchange couplings and magnons", "method": {"name": "r²SCAN+U (U = 1.7 eV on Mn) fit to collinear orders' energies, with a classical Monte Carlo", "program": "The DFT code and UppASD 6.0.2", "known_error": "On oxides and fluorides with a U it was mostly too low, and came within a quarter of the measured ordering temperature for 7 of 9 in our first test but only 1 of 11 in a second, where it gave 0.1 to 2 times the measured one, and it was far too high for a ferromagnetic iodide."}, "notes": ["The couplings are from the energies of collinear orders, with the relaxed crystal held. 12 runs were made, in cells of up to 24 atoms. The k-meshes have 30 to 64 points.", "The magnons are from linear spin-wave theory without anisotropy.", "The Curie–Weiss temperature is much rougher than an ordering temperature, and can have the wrong sign where couplings compete.", "A coupling's neighbours are the number of such pairs that an atom of its first site has, on average.", "With the same couplings, quantum spins S would have mean-field and Curie–Weiss temperatures (S + 1)/S times as large as these classical ones.", "With a U the couplings and magnons may still be too strong. Classical spins order too low, which can hide that in the temperature.", "The remaining notes are on the crystal's structure and ground state.", "In our tests on five chlorides and bromides, the gap in r²SCAN with a U was up to 1.5 eV too narrow. We have tested no fluoride, whose gap may be several eV too narrow.", "r²SCAN+U can choose the wrong magnetic order, or give one to a crystal that really has none."], "values": {"neel_temperature_K": 2.2, "mean_field_temperature_K": 3.4, "curie_weiss_temperature_K": -3.7, "model_keeps_the_order": true, "magnon_bandwidth_meV": 0.38, "fastest_magnon_speed_km_per_s": 0.17, "slowest_magnon_speed_km_per_s": 0.11, "mean_spins_with_what_they_induce_μB": {"Mn": 5.0}, "chief_couplings": [{"pair": "Mn–Mn", "distance_Å": 3.99, "neighbours": 4, "spins": "opposed", "J_meV": -0.22}, {"pair": "Mn–Mn", "distance_Å": 5.55, "neighbours": 4, "spins": "parallel", "J_meV": -0.01}, {"pair": "Mn–Mn", "distance_Å": 6.83, "neighbours": 4, "spins": "opposed", "J_meV": -0.01}, {"pair": "Mn–Mn", "distance_Å": 6.94, "neighbours": 8, "spins": "parallel", "J_meV": 0.0}]}, "structure": {"origin_choice": 2, "cell": {"a": 5.546, "c": 11.447}, "sites": [["Sr", "4a", 0, 0.25, 0.125], ["Mn", "4b", 0, 0.25, 0.625], ["F", "16f", 0.1912, 0.004, 0.7203]], "relaxed_in": "r²SCAN+U (U = 1.7 eV on Mn)", "starting_structure": "a calculated one from the Alexandria database"}, "ground_state": {"method": "r²SCAN+U", "program": "dft", "energy_above_hull_meV_per_atom": 30, "magnetic_order": "antiferromagnetic"}, "notes_on_the_results": {"notes": ["They are fitted to E = −Σ J e·e over pairs of unit vectors, so a positive J favours parallel spins. There are 5 couplings, out to 7.8 Å, which take in those of longer bonds. Of the couplings, 1 is too small to tell from none, and taken as none. The fit has no separate term for one bond within that reach. The fit misses the energies by 0.00 meV per spin, where those energies span 0.93 meV per spin.", "All of one atom's couplings add up to: Mn +0.89 meV. In such a sum each counts as positive where it favours this order. In the model, parallel spins lie 0.93 meV per spin above this order, with the structure held.", "In the model this order is stable against every small turn, so no spiral, canting or other order lies lower."]}, "run_times": {"this_property": ["r²SCAN+U single point, 6 runs (spin-polarised): from 12 s (12 atoms, 4×4×4 k-mesh) to 45 s (24 atoms, 30 k-points) on 4 vCPUs (AMD EPYC), summing to 2.5 min.", "r²SCAN+U single point, 6 runs (24 atoms, spin-polarised): from 8 s (36 k-points) to 22 s (30 k-points) on 16 vCPUs (AMD EPYC), summing to 71 s.", "UppASD, classical Heisenberg Monte Carlo temperature scan with the model's ground state and spin waves (2 spins and 20 couplings per cell, supercells of some thousands of spins): 22 s on 16 vCPUs (AMD EPYC).", "Together these used 35 vCPU-minutes."]}}